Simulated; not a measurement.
{"formula": "Cs2GeP4O13", "space_group": "P-1", "property": "large polarons", "method": {"name": "r²SCAN, by Fröhlich's model and Feynman's solution of it, from the band masses, the Born charges and the vibrations at Γ", "program": "dft", "known_error": "In our tests on six simple semiconductors and halides, the electrons' coupling lay within 20% of the value that follows from measurements in five (listed by Devreese, arXiv:cond-mat/0004497) and was half of it in CuCl (whose measured phonon we took from memory), and holes, edges of d or f bands and compounds of Pb, Bi or Po weren't tested."}, "notes": ["Masses are in electron masses, at the polar phonons' energy from each band edge, and α is the Fröhlich coupling. The model leaves out short-range forces, which can trap a carrier whatever its α.", "Here k is in the reciprocal vectors of the cell that is given.", "The remaining notes are on the crystal's structure and ground state.", "The gap in r²SCAN is typically 20 to 30% too narrow, by our tests."], "values": {"electron_frohlich_coupling": 4.37, "electron_polaron_binding_meV": 191, "electron_polaron_mass_m_e": 2.3, "hole_frohlich_coupling": null, "hole_polaron_binding_meV": null, "hole_polaron_mass_m_e": null, "mean_longitudinal_polar_phonon_meV": 41}, "structure": {"cell": {"a": 4.984, "b": 7.875, "c": 16.021, "alpha": 84.84, "beta": 84.57, "gamma": 80.96}, "sites": [["Cs", "2i", 0.1699, 0.2461, 0.4877], ["Cs", "2i", 0.2268, 0.2026, 0.9699], ["Ge", "2i", 0.0528, 0.431, 0.2415], ["P", "2i", 0.1644, 0.9136, 0.6955], ["P", "2i", 0.1854, 0.811, 0.2142], ["P", "2i", 0.3866, 0.7246, 0.847], ["P", "2i", 0.4884, 0.5823, 0.3349], ["O", "2i", 0.0118, 0.1037, 0.7111], ["O", "2i", 0.0524, 0.2051, 0.29], ["O", "2i", 0.0568, 0.6574, 0.1936], ["O", "2i", 0.2034, 0.4841, 0.6714], ["O", "2i", 0.2248, 0.5831, 0.8271], ["O", "2i", 0.2383, 0.9324, 0.1419], ["O", "2i", 0.2941, 0.8029, 0.9272], ["O", "2i", 0.3101, 0.9221, 0.6114], ["O", "2i", 0.3082, 0.3495, 0.1558], ["O", "2i", 0.3326, 0.4426, 0.3099], ["O", "2i", 0.3586, 0.8715, 0.7695], ["O", "2i", 0.3886, 0.6485, 0.4173], ["O", "2i", 0.4525, 0.7368, 0.2599]], "relaxed_in": "r²SCAN", "starting_structure": "a calculated one from the Materials Project"}, "ground_state": {"method": "r²SCAN", "program": "dft", "energy_above_hull_meV_per_atom": 0, "magnetic_order": "none"}, "notes_on_the_results": {"notes": ["ε∞ is 2.49 and ε₀ is 6.12, and 1/ε∞ − 1/ε₀, as a mean over directions, is 0.236. The longitudinal polar modes that screen most lie between 9 and 153 meV. One mean stands for them only roughly.", "Electrons, at Γ: the conductivity mass is 0.76, and α uses ⟨√m⟩² = 0.77. Summed over the polar modes, α is 4.37, and with a mean phonon of 41 meV the length √(ħ/2mω) is 11.0 Å. The polaron is bound by 191 meV, and its mass is 2.3.", "Holes, at the zone-boundary point k = (0, 0.5, 0): their bands are flat in some direction, so they have no mass, and the model doesn't apply."]}, "run_times": {"this_property": ["r²SCAN DFPT Γ-point phonons, permittivity and Born charges with their ground state (40 atoms, 18 k-points, further k-points of its own for the field's response): 7.9 min on 16 vCPUs (Intel Xeon).", "r²SCAN single point with band energies, 2 runs (40 atoms, 18 k-points, bands at 189 k-points): 65 s to 2.1 min each on 16 vCPUs (Intel Xeon).", "Together these used 2.9 vCPU-hours."]}}